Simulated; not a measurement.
{"formula": "TaPtAl", "space_group": "F-43m", "property": "lattice thermal conductivity", "of": {"temperature_K": 600}, "method": {"name": "the phonons' Boltzmann equation with three-phonon, four-phonon and isotope scattering, and wave-like tunnelling between branches, on forces from r²SCAN", "program": "The DFT code, phono3py 4.13 and FourPhonon 1.3, with our own scripts for the force constants", "known_error": "In our test of r²SCAN near 300 K on 44 crystals that are bonded in three dimensions, it lay typically 13% above single crystals' measured values and 50% above polycrystals', and one in ten was off by a factor of 2."}, "notes": ["The conductivity is a mean over directions, for the perfect lattice as it is at 0 K, whether or not that survives to this temperature.", "The force constants were fitted to the forces in 78 randomly displaced supercells, with Born charges found by perturbation theory with r²SCAN.", "The strongest bonds set the cubic forces' share, which says little of a loosely held atom.", "The carriers' medians are weighted by the heat that each mode carries, and that of the free path needn't be the product of the other two. These medians follow whichever modes still carry the heat, so more scattering can raise them.", "Branches are counted from the lowest at each wavevector.", "The phonons' mesh has 4,913 wavevectors, and a listed mode's share of the heat is that of all its equivalent wavevectors together. The modes nearest Γ also stand for the longer waves that the mesh misses, so their shares, and those of the lowest frequencies, depend on the mesh.", "The grains' walls are taken to scatter every phonon.", "The crystal is taken as perfectly ordered, and any mixing of its elements on one kind of site, as in a solid solution, would usually lower the conductivity, and greatly if their masses differ widely.", "Wavevectors q are in the reciprocal axes of the conventional cell.", "The values leave out spin–orbit coupling.", "The remaining notes are on the crystal's structure and ground state.", "In an intermetallic compound, boride, carbide or silicide of a transition metal, the gap in r²SCAN can be too wide as well as too narrow.", "With spin–orbit coupling a gap in r²SCAN is usually too narrow, so it needn't be nearer the real one than the gap without."], "values": {"conductivity_W_per_m_K": 26, "isotopically_pure_conductivity_W_per_m_K": 26, "conductivity_in_100_nm_grains_W_per_m_K": 14, "frequency_below_which_heat_is_carried_in_100_nm_grains_cm-1": {"50%": 91, "90%": 137}, "percent_of_heat_by_the_lowest_three_branches_in_100_nm_grains": 94, "lattice_thermal_diffusivity_mm2_per_s": 12, "isochoric_heat_capacity_MJ_per_m3_K": 2.21, "heat_carriers": {"median_free_path_nm": 76, "median_speed_km_per_s": 2.3, "median_lifetime_ps": 32, "percent_of_heat_capacity_that_carries_half_the_heat": 3.5}, "frequency_below_which_heat_is_carried_cm-1": {"50%": 78, "90%": 119}, "percent_of_heat_by_frequency_cm-1": {"0 to 40": 17, "40 to 60": 17, "60 to 80": 17, "80 to 100": 23, "100 to 120": 16, "120 to 140": 5, "over 140": 5}, "percent_of_heat_by_branch": {"1": 37, "2": 29, "3": 32, "4": 1, "5": 1, "6": 1, "7 to 9": 1}, "modes_that_carry_the_most_heat": [{"branch": 3, "at": "q = (2/17, 0, 0)", "equivalent_wavevectors": 6, "frequency_cm-1": 31, "speed_km_per_s": 4.6, "lifetime_ps": 310, "percent_of_heat": 4.0}, {"branch": 3, "at": "q = (3/17, 1/17, 1/17)", "equivalent_wavevectors": 24, "frequency_cm-1": 53, "speed_km_per_s": 4.7, "lifetime_ps": 56, "percent_of_heat": 2.2}, {"branch": 1, "at": "q = (3/17, 3/17, 1/17)", "equivalent_wavevectors": 24, "frequency_cm-1": 33, "speed_km_per_s": 2.3, "lifetime_ps": 210, "percent_of_heat": 1.9}, {"branch": 3, "at": "q = (1/17, 1/17, 1/17)", "equivalent_wavevectors": 8, "frequency_cm-1": 29, "speed_km_per_s": 5.1, "lifetime_ps": 87, "percent_of_heat": 1.9}, {"branch": 1, "at": "q = (2/17, 2/17, 0)", "equivalent_wavevectors": 12, "frequency_cm-1": 21, "speed_km_per_s": 2.3, "lifetime_ps": 350, "percent_of_heat": 1.8}, {"branch": 3, "at": "q = (5/17, 3/17, 1/17)", "equivalent_wavevectors": 48, "frequency_cm-1": 90, "speed_km_per_s": 4.0, "lifetime_ps": 32, "percent_of_heat": 1.6}, {"branch": 1, "at": "q = (5/17, 3/17, 1/17)", "equivalent_wavevectors": 48, "frequency_cm-1": 47, "speed_km_per_s": 2.5, "lifetime_ps": 80, "percent_of_heat": 1.6}, {"branch": 3, "at": "q = (2/17, 2/17, 0)", "equivalent_wavevectors": 12, "frequency_cm-1": 46, "speed_km_per_s": 4.8, "lifetime_ps": 68, "percent_of_heat": 1.5}], "heat_capacity_weighted_anharmonic_linewidth_percent_of_frequency": 0.48, "cubic_forces_at_classical_thermal_displacements_percent_of_harmonic": 17, "four_phonon_percent_of_heat_carrying_phonons_scattering": 12, "tunnelling_percent_of_conductivity": 0}, "structure": {"cell": {"a": 6.035}, "sites": [["Ta", "4a", 0, 0, 0], ["Pt", "4c", 0.25, 0.25, 0.25], ["Al", "4b", 0.5, 0.5, 0.5]], "relaxed_in": "r²SCAN", "starting_structure": "a calculated one from the Alexandria database"}, "ground_state": {"method": "r²SCAN", "program": "dft", "energy_above_hull_meV_per_atom": 26, "magnetic_order": "none"}, "notes_on_the_results": {"notes": ["The conductivity would be 16% higher without four-phonon scattering, and 1% lower in the relaxation-time approximation.", "Our own correction for the longest sound waves, which phono3py's mesh samples poorly, gives 4% of the conductivity.", "By the fitted force constants, the lowest optical mode at Γ is 181 cm⁻¹, with 54% of its kinetic energy on Ta and 46% on Pt; and the lowest mode of the waves that double the cell, at L, is 91 cm⁻¹, moving the atoms mostly across the wavevector, with 60% of its kinetic energy on Pt and 38% on Ta. A mode can be low because its atoms are heavy, so these shares needn't show which atom is held most loosely.", "A separate calculation of its harmonic spectrum, by frozen waves, found no imaginary mode at its own wavevectors."]}, "run_times": {"this_property": ["Drawing of randomly displaced supercells: 1 s on 4 vCPUs (AMD EPYC).", "r²SCAN single point, 76 runs: from 9 s (18 atoms, 24 k-points) to 27 s (30 atoms, 12 k-points) on 4 vCPUs (AMD EPYC), summing to 24 min.", "r²SCAN single point, 6 runs (30 atoms): from 9 s (18 k-points) to 20 s (48 k-points) on 16 vCPUs (AMD EPYC), summing to 85 s.", "r²SCAN DFPT permittivity and Born charges with their ground state (3 atoms, 432 k-points, 19×19×19 k-mesh for the density and further k-points of its own for the field's response): 48 s on 4 vCPUs (AMD EPYC).", "phono3py and FourPhonon, phonon Boltzmann transport with three-phonon scattering and randomly sampled four-phonon processes, after a fit of force constants to given forces (3 atoms, 4,913 three-phonon q-points): 84 s on 16 vCPUs (AMD EPYC).", "Together these used 2.4 vCPU-hours."]}}